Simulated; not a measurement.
{"material": "amorphous SiO₂/largely crystalline HfO₂ with an oxide layer of 75% Tc and 25% Be", "family": "dipole layers between amorphous silica and largely crystalline hafnia", "design": {"dopant": "Be", "codopant": "Tc", "share": 75}, "added_cations_1e14_per_cm2": {"Be": 1.81, "Tc": 5.44}, "method": "Learned potentials made this structure. NEP89 quenched the two films, and PET-MAD relaxed them, and then, with every mass set to 25 u, melted the middle of the stack at 5000 K, held it at 3200 K for 4.5 ps, cooled it to 1400 K in 9 ps and then to 100 K, and relaxed it. r²SCAN at 500 eV (PAW, Γ point, dipole correction) then relaxed it for up to 12 steps, towards 0.12 eV/Å. Atoms tagged 0 stayed where the potentials put them, and those tagged 2 moved as one body. The undoped stacks' and crystalline oxides' values were calculated beforehand in the DFT code, with the same PAW files. A threshold shift is the vacuum step of a blank, which is the same stack with a layer of HfO₂, less this stack's. In trials with Tc alone, no chain of bonds joined the silica to the hafnia in 8 of 11 cells. The shift of such a cell is that of two separate faces with the oxide between them, and not of a bonded gate stack.", "check_against_measurements": "This method missed its check: for six elements, differences between mean shifts were 0.32 V off, where 0.25 was allowed and predicting no change gives 0.44. That supports a large change's direction, and not its size. The other quantities are unchecked. No measured shift was compared for Be. No measured shift was compared for Tc.", "limits": "There is no silicon channel, gate metal or fixed charge, and the layer was put at the interface by hand. The potentials have no explicit long-range electrostatics. PET-MAD's energies favour large dipoles more than r²SCAN's do, so it probably exaggerates differences between layers. The slab's free faces can set its gap. The melt's height is fixed by an assumed volume for each oxide, which the added thickness mostly repeats.", "note": "This is one small glass. Its step scatters from glass to glass by 0.6 to 1.2 V, depending on the layer, so only the mean of many is a prediction. A state's shares are as the DFT code divides it among the atoms, and another division would give other shares.", "zero_of_the_shifts": "The blank only adds HfO₂ to HfO₂, which should shift nothing, yet its vacuum step lies 0.26 ± 0.05 V from that of the stack with no layer, for an unknown cause. So the zero of these shifts is unsure by about that much, and those from the blank were mostly more negative than the measured ones.", "left_out_of_the_mean_because": "the gap was under 0.2 eV", "r2SCAN": {"vacuum_step_hafnia_less_silica_eV": -3.107, "slab_gap_eV": 0.026, "highest_filled_state_shares": {"Si": 0.03, "O": 0.95, "Hf": 0.0, "Tc": 0.0, "Be": 0.02}, "lowest_empty_state_shares": {"Si": 0.0, "O": 0.44, "Hf": 0.03, "Tc": 0.53, "Be": 0.0}, "threshold_shift_V": 1.49, "largest_force_left_eV_per_angstrom": 0.096, "dopants": {"Be": {"effective_coordination_number": 3.53, "oxygen_bond_angstrom": 1.602, "share_of_its_oxygens_on_Si": 0.25, "share_of_its_oxygens_on_Hf": 0.12}, "Tc": {"effective_coordination_number": 4.1, "oxygen_bond_angstrom": 1.734, "share_of_its_oxygens_on_Si": 0.0, "share_of_its_oxygens_on_Hf": 0.42}}, "Si_O_Si_bridges": 47, "oxygens_on_one_Si": 2, "O_O_bonds": 0}, "structure_from_the_learned_potentials": {"cell_angstrom": [10.5, 10.5, 31.0], "elements": "Si O Si O O O O O O Si O O O O Si Si O Si O Si O O O O Si O Si Si O O Si O O Si Si Si O O O Si O Si O O O Si Si Si Si O O O O O O O O O O O Si Si O O Si O O Si O O O O Hf O O O O O O O O O O O Hf Hf Hf O Hf O O O O O Hf Hf O O Hf O Hf O O O Hf O O O O Hf Hf O O Hf O O O O Hf Hf O O Hf Hf O O Hf O O Hf O O O Hf Hf O O O Hf O Hf O Hf O Tc O O Be O O Tc O O O O O O O O O O O Be Tc O O O Tc Tc O Tc O O O O", "tags": "1110101011001010111000011000011000001001101011011110011011100010000111001111212221121112122211122121222212112221222121112112111221111221122122221111111111111111111111111111111", "positions_angstrom": [[5.412, 9.666, 11.37], [10.3, 1.079, 10.185], [2.693, 9.254, 11.564], [9.895, 1.526, 6.117], [6.201, 2.925, 12.262], [2.95, 8.216, 5.394], [4.176, 9.152, 12.257], [3.954, 6.67, 8.819], [8.78, 2.34, 12.076], [9.894, 1.194, 11.769], [7.539, 0.433, 5.348], [5.524, 9.154, 5.319], [0.732, 6.585, 11.903], [8.316, 4.594, 7.76], [8.163, 9.283, 11.416], [4.426, 3.384, 8.642], [3.537, 2.3, 12.449], [7.204, 4.546, 8.93], [1.864, 2.588, 10.382], [0.412, 2.685, 6.66], [1.203, 8.597, 7.306], [1.874, 0.763, 8.284], [1.94, 2.366, 6.243], [7.086, 5.949, 9.766], [8.211, 6.123, 10.94], [10.326, 4.081, 6.095], [7.068, 9.426, 5.79], [8.041, 10.284, 8.389], [0.317, 2.795, 8.288], [5.386, 8.796, 9.974], [2.161, 1.755, 11.756], [9.375, 7.399, 7.34], [2.1, 6.208, 6.889], [9.219, 7.242, 5.722], [4.06, 9.236, 6.049], [2.875, 1.327, 7.094], [7.151, 4.24, 15.636], [3.12, 4.274, 8.314], [8.546, 5.795, 5.397], [7.638, 3.41, 11.644], [6.768, 9.465, 12.213], [1.636, 7.568, 6.116], [8.363, 7.667, 11.435], [5.764, 4.244, 8.289], [7.575, 3.387, 10.016], [4.918, 2.254, 11.534], [8.265, 1.59, 6.225], [4.118, 8.261, 9.099], [0.399, 6.59, 10.366], [4.577, 3.077, 10.203], [7.853, 9.95, 9.944], [0.289, 7.352, 5.19], [3.415, 0.221, 6.05], [9.568, 5.678, 10.197], [2.828, 8.583, 10.058], [9.588, 9.929, 8.054], [7.899, 4.975, 12.081], [5.28, 0.752, 11.066], [9.301, 10.206, 12.121], [7.849, 1.303, 7.804], [10.303, 8.498, 8.103], [2.657, 5.803, 8.363], [1.506, 5.892, 9.446], [7.112, 9.356, 7.422], [8.732, 4.411, 6.216], [4.313, 8.902, 7.6], [8.168, 8.371, 5.188], [0.987, 1.746, 9.295], [2.465, 0.299, 11.164], [0.028, 8.039, 9.639], [4.19, 2.051, 7.74], [7.878, 3.098, 5.724], [5.902, 2.047, 21.57], [2.589, 3.815, 20.287], [0.888, 5.886, 21.906], [1.124, 5.896, 18.706], [0.758, 4.212, 25.811], [9.495, 0.646, 20.329], [4.26, 4.212, 25.811], [0.759, 9.461, 25.811], [9.511, 1.802, 23.802], [4.225, 5.939, 22.23], [4.166, 8.896, 18.308], [7.759, 9.46, 25.811], [4.157, 9.979, 20.409], [4.38, 4.748, 20.62], [2.427, 7.248, 18.346], [4.261, 9.46, 25.811], [0.572, 4.586, 20.132], [6.01, 9.778, 23.991], [6.008, 1.804, 23.802], [9.511, 9.777, 23.991], [9.408, 5.935, 20.207], [2.457, 0.761, 20.328], [2.52, 7.298, 21.663], [2.509, 8.31, 25.382], [4.256, 7.02, 25.749], [6.075, 9.191, 20.539], [9.51, 3.061, 25.384], [7.582, 10.029, 18.826], [4.26, 5.645, 24.281], [7.762, 4.211, 25.812], [7.762, 7.019, 25.752], [4.261, 1.77, 25.758], [9.599, 7.244, 21.665], [2.509, 4.529, 23.993], [4.151, 8.477, 21.846], [7.616, 4.785, 18.325], [9.51, 4.525, 23.989], [6.01, 3.06, 25.385], [9.51, 8.309, 25.382], [7.796, 5.961, 22.2], [0.76, 7.019, 25.755], [4.261, 0.398, 24.286], [2.504, 7.056, 23.798], [9.35, 3.452, 20.096], [0.76, 1.77, 25.757], [4.287, 3.212, 22.046], [7.717, 4.72, 20.524], [0.763, 10.01, 20.551], [2.512, 1.808, 23.803], [9.574, 8.745, 20.114], [9.442, 2.152, 21.691], [2.51, 3.062, 25.386], [0.731, 0.697, 22.194], [7.682, 3.171, 21.972], [2.483, 2.232, 21.716], [6.011, 4.528, 23.993], [6.011, 7.053, 23.799], [6.03, 7.484, 21.723], [6.188, 8.324, 16.343], [5.984, 3.577, 20.185], [6.063, 6.11, 20.301], [7.761, 0.395, 24.284], [0.759, 5.647, 24.282], [7.573, 0.601, 21.861], [5.613, 0.475, 17.098], [7.76, 1.769, 25.753], [0.761, 0.398, 24.285], [3.336, 6.401, 19.951], [7.762, 5.644, 24.282], [9.513, 7.053, 23.8], [6.01, 8.31, 25.381], [2.511, 9.781, 23.994], [1.563, 1.575, 17.681], [0.797, 8.464, 21.94], [5.523, 2.984, 17.571], [4.959, 1.604, 18.202], [2.286, 8.682, 19.936], [3.504, 6.44, 16.795], [10.204, 7.708, 16.002], [2.371, 4.166, 15.537], [0.834, 0.153, 18.368], [8.241, 2.296, 17.227], [3.844, 9.447, 15.554], [7.9, 8.448, 21.8], [9.801, 6.119, 16.359], [10.42, 7.842, 14.295], [2.195, 6.593, 14.213], [1.133, 1.588, 16.072], [0.754, 1.642, 12.587], [5.203, 1.134, 19.716], [1.052, 7.502, 13.05], [3.173, 5.608, 15.22], [4.615, 5.264, 14.447], [8.95, 8.71, 16.485], [1.169, 8.149, 16.933], [8.024, 9.843, 20.395], [4.979, 9.39, 16.786], [4.326, 0.643, 22.128], [7.144, 3.57, 17.17], [3.312, 1.543, 17.777], [0.686, 3.192, 21.803], [0.902, 2.972, 18.435], [1.638, 8.823, 12.629]]}, "structure_after_r2SCAN": {"cell_angstrom": [10.5, 10.5, 31.0], "elements": "Si O Si O O O O O O Si O O O O Si Si O Si O Si O O O O Si O Si Si O O Si O O Si Si Si O O O Si O Si O O O Si Si Si Si O O O O O O O O O O O Si Si O O Si O O Si O O O O Hf O O O O O O O O O O O Hf Hf Hf O Hf O O O O O Hf Hf O O Hf O Hf O O O Hf O O O O Hf Hf O O Hf O O O O Hf Hf O O Hf Hf O O Hf O O Hf O O O Hf Hf O O O Hf O Hf O Hf O Tc O O Be O O Tc O O O O O O O O O O O Be Tc O O O Tc Tc O Tc O O O O", "tags": "1110101011001010111000011000011000001001101011011110011011100010000111001111212221121112122211122121222212112221222121112112111221111221122122221111111111111111111111111111111", "positions_angstrom": [[5.408, 9.661, 11.36], [10.287, 1.083, 10.186], [2.701, 9.2, 11.561], [9.895, 1.526, 6.117], [6.177, 2.91, 12.263], [2.95, 8.216, 5.394], [4.178, 9.138, 12.259], [3.954, 6.67, 8.819], [8.748, 2.34, 12.074], [9.869, 1.205, 11.759], [7.539, 0.433, 5.348], [5.524, 9.154, 5.319], [0.675, 6.513, 11.849], [8.316, 4.594, 7.76], [8.153, 9.288, 11.411], [4.426, 3.384, 8.642], [3.519, 2.273, 12.45], [7.201, 4.545, 8.915], [1.874, 2.543, 10.383], [0.412, 2.685, 6.66], [1.203, 8.597, 7.306], [1.874, 0.763, 8.284], [1.94, 2.366, 6.243], [7.07, 5.954, 9.753], [8.166, 6.126, 10.939], [10.326, 4.081, 6.095], [7.068, 9.426, 5.79], [8.041, 10.284, 8.389], [0.317, 2.795, 8.288], [5.387, 8.778, 9.981], [2.134, 1.732, 11.77], [9.375, 7.399, 7.34], [2.1, 6.208, 6.889], [9.219, 7.242, 5.722], [4.06, 9.236, 6.049], [2.875, 1.327, 7.094], [6.782, 3.993, 15.253], [3.12, 4.274, 8.314], [8.546, 5.795, 5.397], [7.606, 3.408, 11.638], [6.76, 9.468, 12.215], [1.636, 7.568, 6.116], [8.35, 7.664, 11.435], [5.764, 4.244, 8.289], [7.555, 3.395, 10.017], [4.893, 2.245, 11.526], [8.265, 1.59, 6.225], [4.126, 8.26, 9.084], [0.356, 6.566, 10.299], [4.563, 3.083, 10.208], [7.84, 9.954, 9.949], [0.289, 7.352, 5.19], [3.415, 0.221, 6.05], [9.527, 5.651, 10.196], [2.833, 8.592, 10.042], [9.588, 9.929, 8.054], [7.869, 4.976, 12.08], [5.247, 0.741, 11.058], [9.295, 10.208, 12.121], [7.849, 1.303, 7.804], [10.303, 8.498, 8.103], [2.657, 5.803, 8.363], [1.491, 5.877, 9.434], [7.112, 9.356, 7.422], [8.732, 4.411, 6.216], [4.313, 8.902, 7.6], [8.168, 8.371, 5.188], [0.977, 1.737, 9.283], [2.386, 0.242, 11.256], [0.008, 8.03, 9.643], [4.19, 2.051, 7.74], [7.878, 3.098, 5.724], [5.512, 1.853, 21.188], [2.209, 3.593, 19.913], [0.509, 5.693, 21.529], [0.765, 5.67, 18.287], [0.384, 4.003, 25.427], [9.092, 0.424, 19.962], [3.885, 4.003, 25.427], [0.385, 9.252, 25.428], [9.137, 1.594, 23.418], [3.87, 5.745, 21.85], [3.859, 8.702, 17.993], [7.385, 9.251, 25.427], [3.774, 9.782, 20.007], [3.991, 4.541, 20.239], [2.061, 7.04, 17.984], [3.886, 9.251, 25.427], [0.202, 4.375, 19.72], [5.636, 9.569, 23.608], [5.634, 1.596, 23.418], [9.136, 9.568, 23.607], [9.041, 5.731, 19.82], [2.075, 0.541, 19.956], [2.136, 7.105, 21.29], [2.134, 8.101, 24.998], [3.882, 6.811, 25.365], [5.754, 8.973, 20.16], [9.136, 2.852, 25.0], [7.194, 9.907, 18.488], [3.886, 5.436, 23.897], [7.388, 4.002, 25.428], [7.388, 6.81, 25.368], [3.887, 1.562, 25.375], [9.221, 7.016, 21.292], [2.135, 4.32, 23.609], [3.788, 8.277, 21.435], [7.22, 4.567, 17.946], [9.136, 4.316, 23.605], [5.636, 2.851, 25.001], [9.136, 8.1, 24.999], [7.418, 5.745, 21.805], [0.386, 6.81, 25.372], [3.887, 0.189, 23.902], [2.13, 6.847, 23.414], [8.979, 3.235, 19.704], [0.386, 1.561, 25.373], [3.907, 3.015, 21.668], [7.338, 4.504, 20.114], [0.376, 9.812, 20.153], [2.137, 1.599, 23.42], [9.123, 8.516, 19.699], [9.077, 1.958, 21.307], [2.136, 2.853, 25.002], [0.359, 0.502, 21.799], [7.308, 2.953, 21.579], [2.101, 2.029, 21.339], [5.637, 4.319, 23.61], [5.636, 6.844, 23.416], [5.646, 7.254, 21.352], [5.834, 8.14, 15.946], [5.601, 3.374, 19.808], [5.68, 5.918, 19.914], [7.387, 0.186, 23.9], [0.385, 5.438, 23.898], [7.185, 0.374, 21.478], [5.245, 0.276, 16.732], [7.386, 1.56, 25.37], [0.387, 0.189, 23.901], [2.918, 6.184, 19.612], [7.388, 5.436, 23.898], [9.139, 6.844, 23.416], [5.636, 8.101, 24.998], [2.137, 9.572, 23.61], [1.177, 1.361, 17.304], [0.39, 8.272, 21.538], [5.12, 2.79, 17.202], [4.585, 1.403, 17.815], [1.897, 8.479, 19.559], [3.308, 6.234, 16.576], [9.79, 7.787, 15.727], [2.37, 3.881, 15.298], [0.43, -0.051, 18.005], [7.828, 2.056, 16.886], [3.432, 9.218, 15.264], [7.528, 8.247, 21.492], [9.144, 6.292, 16.12], [10.123, 7.851, 14.037], [1.761, 6.369, 14.208], [0.77, 1.378, 15.695], [0.718, 1.667, 12.593], [4.839, 0.92, 19.337], [0.926, 7.411, 13.023], [2.958, 5.424, 14.993], [4.348, 5.324, 14.075], [8.692, 8.984, 16.144], [0.803, 8.019, 16.664], [7.635, 9.61, 20.058], [4.626, 9.182, 16.433], [3.96, 0.438, 21.74], [6.754, 3.34, 16.789], [2.921, 1.3, 17.435], [0.306, 2.998, 21.426], [0.538, 2.769, 18.06], [1.674, 8.64, 12.61]]}, "run_times": ["melt and quench of 2 cells with the learned potential PET-MAD, 64 runs (175 atoms): 2,237 to 7,540 s each on 4 vCPUs (AMD EPYC, Intel Xeon).", "r²SCAN relaxation, 126 runs (175 atoms): 213 to 1,659 s each on 16 vCPUs (AMD EPYC, Intel Xeon).", "HSE06 single point, 3 runs (175 atoms): 982 to 1,616 s each on 16 vCPUs (AMD EPYC, Intel Xeon)."]}